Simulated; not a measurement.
{"formula": "ScIn2I5", "space_group": "Cm", "property": "Bader charges", "method": {"name": "r²SCAN+rVV10, with Bader's analysis of the density", "program": "our DFT code", "known_error": "In our tests on over 100 crystals, our DFT code's and VASP's mean charges of an element differed by 0.01 e in the median, and by about 0.3 e at most, in perchlorates, where our DFT code's match a calculation with all the electrons."}, "notes": ["A Bader charge is not an oxidation state: in a salt it's usually smaller, and in an alloy it also counts how the atoms share the space.", "Our own script averages the atoms' charges, and gives any maximum of the density on a bond between two like atoms of a non-metal or metalloid to those atoms.", "The values leave out spin–orbit coupling.", "The remaining notes are on the crystal's structure and ground state.", "The gap of a halide in r²SCAN+rVV10 is typically 25 to 35% too narrow, by our tests.", "With spin–orbit coupling a gap in r²SCAN+rVV10 is usually too narrow, so it needn't be nearer the real one than the gap without."], "caution": "The crystal's structure or ground state is in some doubt; see the notes after the results.", "structure": {"cell": {"a": 8.354, "b": 12.886, "c": 6.843, "beta": 116.5}, "sites": [["Sc", "2a", 0, 0, 0], ["In", "4b", 0.0736, 0.2872, 0.6322], ["I", "2a", -0.0223, 0, 0.5871], ["I", "2a", 0.3604, 0, 0.2861], ["I", "2a", 0.6369, 0, 0.9221], ["I", "4b", 0.4909, 0.279, 1.0451]], "relaxed_in": "r²SCAN+rVV10", "starting_structure": "a calculated one from the Alexandria database"}, "values": {"mean_charges_e": {"Sc": 1.77, "In": 0.65, "I": -0.61}, "mean_basin_volumes_Å3": {"Sc": 12.1, "In": 35.1, "I": 49.4}}, "ground_state": {"method": "r²SCAN+rVV10", "program": "our DFT code", "energy_above_hull_meV_per_atom": 99, "magnetic_order": "none"}, "notes_on_the_results": {"notes": ["The remaining notes are on the crystal's structure and ground state.", "The crystal's relaxation moved far from the starting structure."]}, "run_times": {"this_property": ["Our DFT code, r²SCAN+rVV10 single point with Bader charges (8 atoms, 120 k-points): 55 s on 4 vCPUs (Intel Xeon)."]}}